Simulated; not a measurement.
{"series": "Core levels after adsorption of the compounds MF3 on bare α-Al₂O₃(0001)", "what_changes": "the central atom M", "about": "These values are gathered from the members' own records, and the series may have further members that aren't given here. A pair of members is compared in the methods that have both. The methods disagree on it if two put it in opposite orders, each by more than any stated margin, and it's otherwise too close to tell if one is within that margin. Signs are counted likewise. A percentage is null where the mean size is within the margin. Agreement between methods doesn't show that they're right.", "quantities": [{"quantity": "shift of the named atom's line from the free molecule's, in eV", "methods_and_checks": ["Plane-wave PAW DFT in VASP 6.6.1, as the difference of total energies with and without a core hole, corrected on a surface for the hole's periodic images. Each functional takes the same structure, which r²SCAN+rVV10 in our DFT code relaxed, mostly from a learned potential's proposal. Each element's binding energies are tied to one measured line, so the functionals' agreement on their size shows little, and it's their changes between members that test them. The runs have a frozen core, and on our test molecules r²SCAN's 2p shifts of Al, Si, P and S were on average 6 to 7% larger than all-electron PySCF's, by up to 0.6 eV, and some metals' were off by as large a share or more. A small shift whose initial- and final-state parts nearly cancel can be off by a larger one. A member with unlike atoms of an element gives the sort that its note names. Unless the quantity names an element, that atom can be of another element from one member to the next, as the one that binds comes first. Outside metals each face has its own zero, its vacuum level, so a change of binding energy between faces includes that of their potentials, and spectra wouldn't show it as it stands. Members can differ in their site and coverage, and their own records have the known errors."], "members": [{"member": "BF3", "note": "1s of B in BF3, bonded to 3 F, and to O of the surface; counted from free BF3's B bonded to 3 F; its own record has a doubt; its sort is unchecked against measurements", "r²SCAN": -3.23, "HSE06": -3.27, "PBEsol": -3.18}, {"member": "ClF3", "note": "1s of F in ClF3, bonded to Cl, and to Al of the surface; counted from free ClF3's F bonded to Cl (the one at 692.36 eV in r²SCAN, 1.71 Å from its heavy neighbour); its own record has a doubt; its sort is unchecked against measurements. Its energy was slow to settle, probably as electrons drifted into a level that the hole pulls down, so every functional's value may include some or all of that transfer. Its values, but for PBEsol's, are from a second start, which stops sooner, with less transfer of electrons, and where a transfer is real the first may be the better.", "HSE06": -0.78, "PBEsol": -1.21}]}, {"quantity": "F 1s binding energy from the clean face's vacuum level, in eV", "methods_and_checks": ["Plane-wave PAW DFT in VASP 6.6.1, as the difference of total energies with and without a core hole, corrected on a surface for the hole's periodic images. Each functional takes the same structure, which r²SCAN+rVV10 in our DFT code relaxed, mostly from a learned potential's proposal. Each element's binding energies are tied to one measured line, so the functionals' agreement on their size shows little, and it's their changes between members that test them. The runs have a frozen core, and on our test molecules r²SCAN's 2p shifts of Al, Si, P and S were on average 6 to 7% larger than all-electron PySCF's, by up to 0.6 eV, and some metals' were off by as large a share or more. A small shift whose initial- and final-state parts nearly cancel can be off by a larger one. A member with unlike atoms of an element gives the sort that its note names. Unless the quantity names an element, that atom can be of another element from one member to the next, as the one that binds comes first. Outside metals each face has its own zero, its vacuum level, so a change of binding energy between faces includes that of their potentials, and spectra wouldn't show it as it stands. Members can differ in their site and coverage, and their own records have the known errors."], "members": [{"member": "BF3", "note": "1s of F in BF3, bonded to B, and to Al of the surface; its own record has a doubt; its sort is unchecked against measurements", "r²SCAN": 691.98, "HSE06": 691.89, "PBEsol": 691.95}, {"member": "ClF3", "note": "1s of F in ClF3, bonded to Cl, and to Al of the surface; its own record has a doubt; its sort is unchecked against measurements. Its energy was slow to settle, probably as electrons drifted into a level that the hole pulls down, so every functional's value may include some or all of that transfer. Its values, but for PBEsol's, are from a second start, which stops sooner, with less transfer of electrons, and where a transfer is real the first may be the better.", "HSE06": 691.45, "PBEsol": 691.23}]}, {"quantity": "shift from the substrate's own line, of a surface atom that the species has changed, in eV", "methods_and_checks": ["Plane-wave PAW DFT in VASP 6.6.1, as the difference of total energies with and without a core hole, corrected on a surface for the hole's periodic images. Each functional takes the same structure, which r²SCAN+rVV10 in our DFT code relaxed, mostly from a learned potential's proposal. Each element's binding energies are tied to one measured line, so the functionals' agreement on their size shows little, and it's their changes between members that test them. The runs have a frozen core, and on our test molecules r²SCAN's 2p shifts of Al, Si, P and S were on average 6 to 7% larger than all-electron PySCF's, by up to 0.6 eV, and some metals' were off by as large a share or more. A small shift whose initial- and final-state parts nearly cancel can be off by a larger one. A member with unlike atoms of an element gives the sort that its note names. Unless the quantity names an element, that atom can be of another element from one member to the next, as the one that binds comes first. Outside metals each face has its own zero, its vacuum level, so a change of binding energy between faces includes that of their potentials, and spectra wouldn't show it as it stands. Members can differ in their site and coverage, and their own records have the known errors."], "members": [{"member": "BF3", "note": "1s of surface O bonded to 3 Al, and to B of the species; its own record has a doubt; its sort is unchecked against measurements", "r²SCAN": 1.93, "HSE06": 1.98, "PBEsol": 1.85}, {"member": "NF3", "note": "2p3/2 of surface Al bonded to 3 O, and to N of the species; its sort is unchecked against measurements", "r²SCAN": 0.16, "HSE06": 0.24, "PBEsol": 0.23}, {"member": "ClF3", "note": "2p3/2 of surface Al bonded to 3 O, and to F of the species; its sort is unchecked against measurements", "r²SCAN": 0.01, "HSE06": 0.09, "PBEsol": 0.11}], "agreement": {"margin": 0.1, "all methods": {"on_each_member's_sign": {"agree": 2, "disagree": 0, "too_close_to_tell": 1}, "on_each_pair's_order": {"agree": 3, "disagree": 0}}, "HSE06 against r²SCAN": {"on_each_member's_sign": {"agree": 2, "disagree": 0, "too_close_to_tell": 1}, "on_each_pair's_order": {"agree": 3, "disagree": 0}, "mean_difference": 0.07, "mean_absolute_difference_as_percent_of_the_mean_size": 10.0, "mean_absolute_difference_in_changes_between_members_as_percent_of_their_mean_size": 1.6}, "PBEsol against r²SCAN": {"on_each_member's_sign": {"agree": 2, "disagree": 0, "too_close_to_tell": 1}, "on_each_pair's_order": {"agree": 3, "disagree": 0}, "mean_difference": 0.03, "mean_absolute_difference_as_percent_of_the_mean_size": 11.9, "mean_absolute_difference_in_changes_between_members_as_percent_of_their_mean_size": 9.4}}}]}